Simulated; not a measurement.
{"formula": "ScZr3Zn8", "space_group": "P3m1", "property": "electric field gradients and quadrupole couplings", "method": {"name": "r²SCAN", "program": "dft", "known_error": "In our tests on 74 crystals, none a known magnet or with a U, 83 quadrupole couplings lay typically 10% from the measured ones, but small ones can be far off, and in four salts with nearly degenerate d orbitals Fe's Mössbauer splittings were mostly 1.6 to 3 times too large."}, "notes": ["The gradients are for atoms at rest. Vzz is the tensor's principal value of largest size. A coupling is the size of eQVzz/h, for the isotope's tabulated quadrupole moment Q (Stone, IAEA, INDC(NDS)-0833, 2021). A site's number counts its element's sites in the structure's order.", "The gradients are those of the magnetic state, whose order, uneven filling of the orbitals or slight distortion can give a site a gradient or an asymmetry that the structure's symmetry forbids. Where it makes a site's atoms differ, the largest is given. An NQR line leaves out the hyperfine field of that order, which would split it.", "The remaining notes are on the crystal's structure and ground state.", "r²SCAN can give a metal moments that are too large, or that the real one lacks, and can choose the wrong order."], "structure": {"cell": {"a": 5.233, "c": 8.4}, "sites": [["Sc", "1a", 0, 0, 0], ["Zr", "1a", 0, 0, 0.373], ["Zr", "1b", "1/3", "2/3", 0.4976], ["Zr", "1b", "1/3", "2/3", 0.8649], ["Zn", "1c", "2/3", "1/3", 0.4317], ["Zn", "1c", "2/3", "1/3", 0.9325], ["Zn", "3d", 0.4959, 0.5041, 0.1824], ["Zn", "3d", 0.8371, 0.1629, 0.684]], "relaxed_in": "r²SCAN", "starting_structure": "a calculated one from the Alexandria database"}, "values": {"sites": {"Sc": {"Vzz_1e21_V_per_m2": 0.3, "asymmetry": 0.0, "Vzz_axis": "along c (towards a neighbouring Zr)", "isotope": "45Sc", "quadrupole_coupling_size_MHz": 1.57, "highest_NQR_line_MHz": 0.337}, "Zr1": {"Vzz_1e21_V_per_m2": 1.68, "asymmetry": 0.0, "isotope": "91Zr", "quadrupole_coupling_size_MHz": 7.13, "highest_NQR_line_MHz": 2.14}, "Zr2": {"Vzz_1e21_V_per_m2": 1.1, "asymmetry": 0.0, "isotope": "91Zr", "quadrupole_coupling_size_MHz": 4.68, "highest_NQR_line_MHz": 1.4}, "Zr3": {"Vzz_1e21_V_per_m2": 0.49, "asymmetry": 0.0, "isotope": "91Zr", "quadrupole_coupling_size_MHz": 2.09, "highest_NQR_line_MHz": 0.627}, "Zn1": {"Vzz_1e21_V_per_m2": 3.14, "asymmetry": 0.0, "isotope": "67Zn", "quadrupole_coupling_size_MHz": 9.26, "highest_NQR_line_MHz": 2.78}, "Zn2": {"Vzz_1e21_V_per_m2": 2.06, "asymmetry": 0.0, "isotope": "67Zn", "quadrupole_coupling_size_MHz": 6.08, "highest_NQR_line_MHz": 1.82}, "Zn3": {"Vzz_1e21_V_per_m2": 3.13, "asymmetry": 0.09, "isotope": "67Zn", "quadrupole_coupling_size_MHz": 9.22, "highest_NQR_line_MHz": 2.76}, "Zn4": {"Vzz_1e21_V_per_m2": 3.61, "asymmetry": 0.57, "isotope": "67Zn", "quadrupole_coupling_size_MHz": 10.7, "highest_NQR_line_MHz": 3.03}}}, "ground_state": {"method": "r²SCAN", "program": "dft", "energy_above_hull_meV_per_atom": 25, "magnetic_order": "ferromagnetic"}, "notes_on_the_results": {"notes": ["At Zr1, Zr2, Zr3, Zn1, Zn2, Zn3 and Zn4, a coarser mesh of k-points may change the gradient by up to a quarter, or by 0.04 × 10²¹ V/m² where it is small."]}, "run_times": {"this_property": ["r²SCAN single point with electric field gradients, 2 runs (12 atoms, spin-polarised): 44 s (450 k-points) and 1.9 min (1,176 k-points) on 16 vCPUs."]}}